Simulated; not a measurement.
{"formula": "Co3MnO8", "space_group": "R-3m", "property": "one free layer's structure and bands, and the energy to peel it off the crystal", "method": {"name": "r²SCAN+U+rVV10 (U = 2.3 eV on Co and 1.7 eV on Mn), with HSE06 for the gap that is marked so", "program": "dft", "known_error": "Layers with moments or a Hubbard U are all but untested against measurement, and in our tests of r²SCAN+rVV10 on others its exfoliation energies lay within the wide scatter of measurements for three crystals and 35% under the one measurement for a fourth, the gaps of 11 monolayers were on average a fifth narrower than tunnelling spectra give on a substrate (which itself narrows them), and the ionisation energies of three dichalcogenides were within 0.15 eV of the usual values on a substrate, so that with the narrow gaps their affinities came out 0.4 to 0.6 eV too large, while wide-gap BN's ionisation energy was 1.5 eV too small. Those tests were all without HSE06."}, "notes": ["The gap is called direct or indirect in the zone of the layer's magnetic cell.", "X lies along the layer's a, and Y along its b.", "The layer's gap and levels depend on the Hubbard U, and on the program: in our tests on three such layers, two programs' gaps differed by 0.03 to 0.5 eV.", "The layer's values leave out spin–orbit coupling.", "The free layer keeps the order of spins that it has within the crystal, and no other was tried.", "The shortest contact between the crystal's layers is O–O.", "The layer was relaxed with about 14 Å of vacuum between its images, keeping its symmetry, and wasn't tested for distortions or unstable vibrations. Its cell is converged to about 0.3% by its stress, with any steps made between relaxations in fixed cells.", "The space group and the ground state are the bulk crystal's, as are the sizes of the errors in the later notes, though their warnings about the method hold for the layer too.", "The remaining notes are on the crystal's structure and ground state.", "In our tests on oxides, the gap in r²SCAN with a U missed measured ones by 0.5 eV on average, and was about as often too wide as too narrow.", "r²SCAN+U+rVV10 can choose the wrong magnetic order, or give one to a crystal that really has none."], "caution": "Some of these results are doubtful; see the notes after them.", "values": {"exfoliation_energy_meV_per_Å2": 22.2, "exfoliation_energy_meV_per_atom": 51, "layer_band_gap_eV": 1.76, "layer_gap_is_direct": false, "layer_least_direct_gap_eV": 1.91, "layer_valence_top_at": "X", "layer_conduction_bottom_at": "Y", "layer_band_gap_hse06_eV": 2.74, "layer_ionisation_energy_eV": 8.77, "layer_electron_affinity_eV": 7.01, "layer_magnetic_order": "antiferromagnetic", "layer_thickness_between_outermost_nuclei_Å": 1.89, "layer_strain_when_freed_percent": -0.2, "layer_spacing_in_the_crystal_Å": 4.38, "shortest_contact_between_layers_Å": 2.97}, "structure": {"free_layer": {"layer_group_in_its_standard_setting": "p-3m1", "cell": {"a": 5.628, "b": 9.756, "gamma": 90.0}, "columns": ["element", "x", "y", "height_Å", "moment_within_its_sphere_μB"], "atoms": [["Co", 0.2495, 0.7502, -0.002, -1.03], ["Co", 0.7494, 0.2502, -0.002, 1.03], ["Co", 0.4996, 0.0, 0.0, -1.08], ["Co", 0.9996, 0.5, 0.0, 1.08], ["Co", 0.2495, 0.2498, 0.002, -1.03], ["Co", 0.7494, 0.7498, 0.002, 1.03], ["Mn", 0.0, 0.0, 0.0, -2.64], ["Mn", 0.5, 0.5, 0.0, 2.64], ["O", 0.2526, 0.916, -0.947, 0.06], ["O", 0.7526, 0.416, -0.947, -0.06], ["O", 0.4995, 0.6684, -0.939, -0.03], ["O", 0.9995, 0.1684, -0.939, 0.03], ["O", 0.2469, 0.4155, -0.935, -0.02], ["O", 0.7469, 0.9154, -0.935, 0.02], ["O", 0.4995, 0.1671, -0.93, 0.04], ["O", 0.9995, 0.6671, -0.93, -0.04], ["O", 0.4995, 0.8329, 0.93, 0.04], ["O", 0.9995, 0.3329, 0.93, -0.04], ["O", 0.2469, 0.5846, 0.935, -0.02], ["O", 0.7469, 0.0845, 0.935, 0.02], ["O", 0.4995, 0.3316, 0.939, -0.03], ["O", 0.9995, 0.8316, 0.939, 0.03], ["O", 0.2526, 0.084, 0.947, 0.06], ["O", 0.7526, 0.584, 0.947, -0.06]], "relaxed_in": "r²SCAN+U+rVV10 (U = 2.3 eV on Co and 1.7 eV on Mn)"}, "bulk_crystal": {"cell": {"a": 5.641, "c": 13.144}, "sites": [["Co", "9d", 0.5, 0, 0.5], ["Mn", "3b", 0, 0, 0.5], ["O", "6c", 0, 0, 0.2374], ["O", "18h", 0.1648, 0.8352, 0.0955]], "relaxed_in": "r²SCAN+U+rVV10 (U = 2.3 eV on Co and 1.7 eV on Mn)", "starting_structure": "a calculated one from the Alexandria database"}}, "ground_state": {"method": "r²SCAN+U+rVV10", "program": "dft", "energy_above_hull_meV_per_atom": 175, "magnetic_order": "antiferromagnetic"}, "notes_on_the_results": {"notes": ["Where the edges lie is less sure than the gap, since other valleys may come close.", "In HSE06, by the DFT code, at the same positions and without spin–orbit coupling, the layer's gap is 2.74 eV. The crystal's gap in HSE06 is 2.39 eV.", "The cell given is the layer's magnetic one, with 2 times the area of its chemical cell.", "Its electrons with a Hubbard U keep the orbitals that they fill in the crystal.", "The remaining notes are on the crystal's structure and ground state.", "Another structure of this formula, one from the Materials Project in space group P6_3mc, lies 17 meV per atom below the crystal."]}, "run_times": {"this_property": ["r²SCAN+U+rVV10 single point, 9 runs (24 atoms, spin-polarised): from 21 s (84 k-points) to 34 s (12 k-points, cell with vacuum) on 16 vCPUs, summing to 4.2 min.", "r²SCAN+U+rVV10 relaxation in a fixed cell, 4 runs (24 atoms, 12 k-points, spin-polarised, cell with vacuum, 4 steps): 31 to 37 s each on 16 vCPUs, summing to 2.2 min.", "r²SCAN+U+rVV10 single point with band energies, 2 runs (24 atoms, 12 k-points, spin-polarised, cell with vacuum): 62 s (bands at 46 k-points) and 78 s (bands at 43 k-points) on 16 vCPUs (AMD EPYC).", "HSE06 single point with band energies (24 atoms, 12 k-points, bands at 3 k-points, spin-polarised, cell with vacuum): 85 s on 32 vCPUs (AMD EPYC).", "HSE06 single point with band energies (24 atoms, 36 k-points, bands at 6 k-points, spin-polarised): 2.7 min on 16 vCPUs (AMD EPYC).", "Together these used 3.8 vCPU-hours."]}}